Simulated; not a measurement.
{"formula": "CdGeP2", "space_group": "I-42d", "property": "point defect", "of": {"defect": "P on Ge's site"}, "method": {"name": "HSE06 supercell at one k-point, with the atoms held where r²SCAN left them after a search in PBEsol, and corrected for its size", "program": "VASP 6.6.1, with our DFT code for the band gap and the permittivities, and pydefect 0.10.1 for the correction", "known_error": "This sort of defect wasn't checked systematically, but donors' levels deeper than 0.1 eV were 0.3 eV from measured ones on average, and anion vacancies' 0.5 eV."}, "notes": ["Charges from +1 to −1 were calculated, in a supercell of 48 atoms whose images lie 10.6 Å apart. There, at one mean-value k-point, away from Γ, VASP relaxed eight defect structures with PBEsol, and then, with r²SCAN, the best at each charge that the defect held. A relaxation stops, often at its first step in the second functional, once it is predicted to gain under 4 meV more in the first or 8 meV in the second, and that gain is counted. One that runs out of steps may have up to 50 meV left. The size correction (after Kumagai and Oba) uses a static permittivity of 13.2 to 13.3 by axis.", "Only the nearest neighbours are listed, so longer bonds may be left out.", "The remaining notes are on the crystal's structure and ground state.", "The gap in r²SCAN is typically 20 to 30% too narrow, by our tests."], "structure": {"cell": {"a": 5.76, "c": 10.828}, "sites": [["Cd", "4a", 0, 0, 0], ["Ge", "4b", 0, 0, 0.5], ["P", "8d", 0.2834, 0.25, 0.125]], "relaxed_in": "r²SCAN", "starting_structure": "a measured one from the Crystallography Open Database"}, "values": {"host_band_gap_eV": 1.67, "stable_charges": [1, -1], "further_charges_may_be_stable": true, "transition_levels": [{"charges": "+1/-1", "above_valence_band_eV": 1.55, "below_conduction_band_eV": 0.12}]}, "ground_state": {"method": "r²SCAN", "program": "our DFT code", "energy_above_hull_meV_per_atom": 0, "magnetic_order": "none"}, "notes_on_the_results": {"notes": ["VASP then ran HSE06 on three of the defect's structures and on the perfect cell, with the atoms held. Those are the states that were stable in r²SCAN or might become so, and the hybrid hasn't tested any other charge. The valence-band top is the perfect cell's highest level, moved by r²SCAN's step from its k-point to the true top, and the gap of 1.7 eV is HSE06's by our DFT code.", "As the Fermi level rises through the gap, the defect's charge goes from +1 to −1. (+1/−1) lies 1.55 eV above the valence-band top and 0.12 eV below the conduction-band bottom. It takes more than one electron at once, but there the charge 0 lies 0.02 eV higher, so near that a negative U isn't shown.", "Counting from the valence-band top, the study from r²SCAN's energies, in the same gap, has (+1/0) at 1.45 eV; (0/−1) at 1.49 eV.", "At a charge of +1, it has 4 P at 2.22 Å, where Ge had 4 P at 2.34 Å. At a charge of −1, it has 4 P at 2.24 to 2.44 Å, where Ge had 4 P at 2.34 Å, and lies 0.3 Å off the site."]}, "run_times": {"this_property": ["Our DFT code, r²SCAN single point (8 atoms, 75 k-points): 7 s on 4 vCPUs (Intel Xeon).", "Our DFT code, HSE06 single point with band energies (8 atoms, 75 k-points, bands at 3 k-points): 31 s on 16 vCPUs (AMD EPYC).", "Our DFT code, r²SCAN single point with band energies (8 atoms, 5×5×5 k-mesh, bands at 4 k-points): 11 s on 4 vCPUs (Intel Xeon).", "Our DFT code, r²SCAN DFPT Γ-point phonons, permittivity and Born charges with their ground state (8 atoms, 147 k-points, 256-point k-mesh for the field's response in a reduced basis): 2.2 min on 16 vCPUs (AMD EPYC).", "Our DFT code, r²SCAN DFPT permittivity and Born charges with their ground state (8 atoms, 600 k-points, 1,152-point non-uniform k-mesh for the field's response in a reduced basis): 15 min on 16 vCPUs (Intel Xeon).", "pydefect, finite-size charge corrections, 9 runs: 2 to 4 s each on 4 vCPUs (Intel Xeon), summing to 20 s.", "Its runs, timed or not, include those on the perfect crystal, and the semilocal search for the defect's structures."]}}